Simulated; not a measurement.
{"step": "CH3CH2I* → C2H5* + I*", "covered_by": "I*, 5 in the cell, or 5.0 a nm²", "face": "Rh(111)", "about": "Part of a network of reactions for the thermal atomic layer deposition of Rh on itself. The slab was cut from the crystal at rev-vdW-DF2's lattice (a = 3.811 Å), and is 6.6 Å thick, with its lowest 50% of atoms held. In rev-vdW-DF2's tests of this slab with Cl, CO and an adatom, a finer k-mesh than the energies' moved an energy of adsorption by up to 0.01 eV (0.6%), a wider cell (where the site was the same) by 0.04 eV (2.1%), and more held layers by 0.06 eV (3.0%), where the percentages are of those energies' mean size. The clean slab has no moment in rev-vdW-DF2, but r²SCAN+rVV10 has a magnetic state that is 3 meV an atom lower, which isn't used.", "method": "Plane-wave PAW DFT in our DFT code. rev-vdW-DF2 made the structures and vibrations, from starts that learned potentials proposed, and r²SCAN+rVV10, optB88-vdW and RPBE are single points on those structures. optB88-vdW is close kin to rev-vdW-DF2, so their agreement shows little. RPBE has no dispersion, so it binds large fragments too weakly, to the slab and to each other. A star marks what is adsorbed. Energies are electronic, with no zero-point energy unless they say so. PET-MAD ran with D3 dispersion. The slab is Rh64, with its lowest 32 atoms held, in a cell of 1.01 nm² by 25 Å, with a dipole correction. Its k-mesh is 2×2 shifted for structures and 3×3 shifted for energies, which are extrapolated from a Gaussian smearing of 0.2 eV. Each energy had a search for lower electronic states. rev-vdW-DF2's also tested for a magnet, and the other methods have spin only where it found one. In a bond or a structure the slab's atoms are marked (s) and the layer's (l), and z is from the slab's highest atom under the layer alone. Atoms count as bonded within 1.22 times the sum of their covalent radii plus 0.1 Å, and hollows of different stacking aren't told apart. Wavenumbers are with the slab held still, so by the reduced mass the stretch of a bond to one of its atoms is too low, by up to about half where that atom is much the lighter. The layer is held still too, so the stretch of a heavy atom's bond to one of its light atoms can be several times too low. The layer's copies are spectators, and whatever the equation names is added to them. Every structure has that same count, which stay whole on the slab but are arranged anew, and its energy is taken against the layer alone, as its own search arranged it, which needn't be the lowest way. What is added can squeeze the spectators into the rest of a small cell, which can cost more than on a wide face at this coverage. Only a metal atom that is added, bare or in a complex, may bond to spectators, and not if one of its ligands is their like. Any other bond to one counts as another species, and so as another step. Whether such a layer would form, or last at a process's temperature, isn't tested here. Each reactant and product is at its lowest found, in a cell of its own with the whole layer.", "the_layer_alone_in_rev-vdW-DF2": {"copies_by_their_bonds": {"I to 3 Rh": 4, "I to 2 Rh": 1}}, "search": "The learned potential PET-MAD began 18 scans and 40 guesses with the bonds half made, tried tops in 112 further arrangements of the spectators, and refined the lowest. DFT tried 3 of its lowest paths, and a lower one may exist. Moves between sites, of the spectators too, are taken to be faster than the step.", "known_errors": ["Against 15 barriers of small molecules on Ru, Rh, Ir and NiAl, derived from measurements (three are those of functionals that match molecular beams, one of them RPBE), the mean absolute error was 0.41 eV (46% of the mean size) in rev-vdW-DF2, 0.50 (55%) in r²SCAN+rVV10, 0.35 (39%) in optB88-vdW and 0.16 (18%) in RPBE. On average rev-vdW-DF2 put the 7 from the gas 0.56 eV (77%) too low, the 5 splittings on the surface 0.29 eV (31%) too low and the 3 recombinations 0.28 eV (22%) too high. In rev-vdW-DF2, 29 differences between them of over 0.2 eV (0.87 on average) were 58% off, and 86% had the right sign. So rev-vdW-DF2 missed our pass mark (0.2 eV and 25%, with differences under 50% off and 85% right in sign). RPBE met it. Trends between faces are barely tested. No measured case had a halogen, a precursor or a large ligand, or was on Mo or a silicide.", "That check is of clean faces. Among spectators only two values were checked, water's binding among O on Ru and CO's barrier to burning among O on Rh (with 0.44 of a layer, against the measured 0.5), and the mean absolute error was 0.18 eV (20% of the mean size) in rev-vdW-DF2, 0.33 (37%) in r²SCAN+rVV10, 0.18 (21%) in optB88-vdW and 0.27 (30%) in RPBE. These are too few for a pass.", "A lower arrangement may exist. A fragment that is no step's reactant has seldom had such a start.", "Of 161 random states and tops on covered faces, a search twice as long from another seed found one lower by over 0.1 eV for 29 (18%), by 1.12 eV at most, and only a higher one for 25. It found one for 1 of the 2 that had none.", "In 14 random cases with no spin in the narrower cells, VASP's r²SCAN+rVV10 gave the saddles' heights over their two ends within 0.008 eV of this program's on average (1.0% of their mean size), and 0.04 eV at worst."], "outcome": "The top is a saddle that was converged on DFT's forces, with a negative curvature along its mode. DFT relaxations from its two sides gave the structures before and after it. Those could stop at 0.05 eV/Å, so either may be a shelf and no true minimum.", "top_above_the_reactants_eV": {"covered": {"rev-vdW-DF2": 0.71, "r²SCAN+rVV10": 0.77, "optB88-vdW": 0.7, "RPBE": 1.05, "range": "0.35 eV, 43% of their mean size (0.07 eV without RPBE)"}, "clean": {"rev-vdW-DF2": 0.39, "r²SCAN+rVV10": 0.39, "optB88-vdW": 0.4, "RPBE": 0.54}}, "top_above_the_free_molecule_eV": {"covered": {"rev-vdW-DF2": 0.15, "r²SCAN+rVV10": 0.05, "optB88-vdW": 0.08, "RPBE": 1.6, "range": "1.55 eV, 330% of their mean size (0.10 eV without RPBE)", "signs": "agree"}, "clean": {"rev-vdW-DF2": -0.95, "r²SCAN+rVV10": -1.18, "optB88-vdW": -0.92, "RPBE": 0.22}}, "top_above_the_products_eV": {"covered": {"rev-vdW-DF2": 1.05, "r²SCAN+rVV10": 1.18, "optB88-vdW": 1.04, "RPBE": 0.9, "range": "0.28 eV, 27% of their mean size (0.14 eV without RPBE)"}, "clean": {"rev-vdW-DF2": 1.6, "r²SCAN+rVV10": 1.79, "optB88-vdW": 1.61, "RPBE": 1.55}}, "reaction_energy_eV": {"covered": {"rev-vdW-DF2": -0.34, "r²SCAN+rVV10": -0.41, "optB88-vdW": -0.35, "RPBE": 0.15, "range": "0.56 eV, 179% of their mean size (0.07 eV without RPBE)", "signs": "differ, but only by RPBE's"}, "clean": {"rev-vdW-DF2": -1.21, "r²SCAN+rVV10": -1.4, "optB88-vdW": -1.21, "RPBE": -1.01}}, "rise_of_the_top_from_the_clean_face_eV": {"rev-vdW-DF2": 1.09, "r²SCAN+rVV10": 1.23, "optB88-vdW": 1.0, "RPBE": 1.38, "range": "0.38 eV, 32% of their mean size (0.23 eV without RPBE)", "signs": "agree"}, "rates": {"about": "By transition-state theory, at kT/h over the highest in free energy of the top and the two sides, with no tunnelling, diffusion or count of equivalent paths. Where two fragments meet, a constant is per site, and is to be multiplied by both coverages. The adsorbate's atoms vibrate harmonically on a rigid slab, with imaginary modes and those under 50 cm⁻¹ raised to that, which understates the entropy of what is loosely bound. They leave out the layer's own vibrations and the entropy of its arrangements.", "°C": [200, 300, 400], "forward": {"rev-vdW-DF2_zero_point_change_to_the_top_eV": -0.09, "rev-vdW-DF2_prefactor_over_the_top_at_300_°C_per_s": "1.0e+13", "log10_rate_constant_per_s": {"rev-vdW-DF2": [6.3, 7.6, 8.4], "r²SCAN+rVV10": [5.6, 7.0, 7.9], "optB88-vdW": [6.4, 7.6, 8.5], "RPBE": [2.7, 4.6, 5.9], "range": [3.7, 3.0, 2.6], "range_without_RPBE": [0.8, 0.6, 0.6]}}, "backward": {"rev-vdW-DF2_zero_point_change_to_the_top_eV": -0.07, "rev-vdW-DF2_prefactor_over_the_top_at_300_°C_per_s": "5.8e+13", "log10_rate_constant_per_s": {"rev-vdW-DF2": [3.2, 5.1, 6.5], "r²SCAN+rVV10": [1.8, 4.0, 5.5], "optB88-vdW": [3.3, 5.2, 6.5], "RPBE": [4.8, 6.5, 7.6], "range": [3.0, 2.5, 2.1], "range_without_RPBE": [1.5, 1.2, 1.0]}}, "from_the_gas": {"about": "Of an ideal gas that is trapped at every collision, and then either leaves or takes this step, on 15 sites a nm². It assumes a free way to where the path begins, which may be a ready hole in the layer, so the real chance may be orders of magnitude lower.", "collisions_per_site_and_s_at_10_Pa": [6500.0, 5900.0, 5400.0], "log10_chance_per_collision_if_the_way_in_is_free": {"rev-vdW-DF2": [-5.0, -4.6, -4.3], "r²SCAN+rVV10": [-4.0, -3.8, -3.6], "optB88-vdW": [-4.3, -4.0, -3.8], "RPBE": [-20.5, -17.4, -15.2], "range": [16.5, 13.6, 11.6], "range_without_RPBE": [1.0, 0.8, 0.7]}}}, "in_rev-vdW-DF2": {"apart": {"CH3CH2I*": "I to 1 Rh", "C2H5*": "C to 1 Rh", "I*": "I to 3 Rh"}, "along_the_path": {"before": {"eV_against_the_top_on_the_structures_mesh": -0.48, "parting_C5–I8_Å": 2.22, "bonded": "I to 1 Rh"}, "top": {"eV_against_the_top_on_the_structures_mesh": 0.0, "parting_C5–I8_Å": 2.8, "bonded": "I to 2 Rh"}, "after": {"eV_against_the_top_on_the_structures_mesh": -1.02, "parting_C5–I8_Å": 3.58, "bonded": "C to 1 Rh; I to 3 Rh"}}, "at_the_top": {"bonds_to_the_slab_Å": {"I8–Rh(s)": [2.65, 2.77]}, "own_bonds_Å": {"C1–H2": 1.1, "C1–H3": 1.11, "C1–H4": 1.1, "C1–C5": 1.48, "C5–H6": 1.09, "C5–H7": 1.09}, "bader_charge_e": 0.07, "bader_charges_e": {"C1": 0.01, "H2": 0.02, "H3": 0.04, "H4": 0.02, "C5": -0.12, "H6": 0.07, "H7": 0.06, "I8": -0.03}, "work_function_eV": {"the_layer_alone": 4.5, "with_it": 4.28}, "wavenumbers_cm-1": "147i 50 56 67 107 117 124 179 253 593 684 811 908 1058 1169 1317 1372 1393 1424 2857 2961 3010 3012 3134", "to_the_nearest_spectators_Å": ["H7–I(l) 3.51", "H6–I(l) 3.54", "I8–I(l) 3.77"], "structure_Å": "C1 0.00 0.00 4.09; H2 -0.77 -0.49 4.70; H3 0.78 -0.77 3.89; H4 0.49 0.79 4.68; C5 -0.53 0.49 2.81; H6 0.03 1.25 2.25; H7 -1.24 -0.12 2.26; I8 -2.52 2.40 2.35; Rh(s) -4.03 2.39 0.02; Rh(s) -1.34 2.38 -0.03; I(l) -0.87 -3.60 2.30; I(l) 3.57 1.14 2.31; I(l) -3.99 -1.07 2.22"}}, "notes": ["In RPBE the reactant lies above the free molecule at this structure, so barriers and rates from that state mean little there."], "doubts": ["The barrier to getting through the layer from the gas has no estimate here, and may be what limits this step."], "run_times": ["a search for a fragment's layers with the learned potential PET-MAD (74 atoms): 710 s on 16 vCPUs (AMD EPYC).", "anneals by molecular dynamics, and relaxations with a learned potential, and not DFT (69 atoms): 116 s on one shared H100.", "relaxations with a learned potential, and not DFT (69 atoms): 1 s on one shared H100.", "rev-vdW-DF2 relaxation of a slab in our DFT code, 4 runs (69 atoms): 35 to 79 s each on 16 vCPUs (AMD EPYC).", "rev-vdW-DF2 single point on a slab in our DFT code, with a search for lower electronic states, 4 runs (69 to 77 atoms): 20 to 567 s each on 16 vCPUs (AMD EPYC, Intel Xeon).", "a search for a fragment's poses with the learned potential PET-MAD (72 atoms): 374 s on 16 vCPUs (AMD EPYC).", "a search for a step's saddles with the learned potential PET-MAD, 2 runs (72 to 77 atoms): 909 to 1,269 s each on 16 vCPUs (AMD EPYC).", "a search for a fragment's poses among spectators with the learned potential PET-MAD (77 atoms): 210 s on 16 vCPUs (AMD EPYC).", "rev-vdW-DF2 search for a saddle and its ends in our DFT code, with the learned potential PET-MAD choosing the steps (77 atoms): 783 s on 16 vCPUs (AMD EPYC).", "r²SCAN+rVV10 single point on a slab in our DFT code, with a search for lower electronic states, 2 runs (69 to 77 atoms): 176 to 225 s each on 16 vCPUs (AMD EPYC, Intel Xeon).", "optB88-vdW single point on a slab in our DFT code, with a search for lower electronic states, 2 runs (69 to 77 atoms): 69 to 98 s each on 16 vCPUs (Intel Xeon).", "RPBE single point on a slab in our DFT code, with a search for lower electronic states, 2 runs (69 to 77 atoms): 37 to 186 s each on 16 vCPUs (AMD EPYC, Intel Xeon).", "rev-vdW-DF2 force constants of an adsorbate by finite differences in our DFT code, 2 runs (77 atoms): 409 to 550 s each on 16 vCPUs (AMD EPYC)."]}